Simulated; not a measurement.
{"formula": "Re2SbO6", "space_group": "C2/c", "property": "relaxed structure and formation energy", "method": {"name": "r²SCAN", "program": "our DFT code", "known_error": "On oxides and halides in our tests, it missed measured formation enthalpies by 0.07 eV per atom and volumes by 1% on average. Its competing phases and elements may have used any of our builds. Put on one zero, their energies agreed within 0.13 meV per atom in nine of ten, but about one magnetic run in fifty ended in another state."}, "notes": ["A learned potential took the relaxation's first steps, and DFT finished it. No distortion of lower symmetry was looked for, except any that an order of spins or orbitals brings, so the crystal may be unstable against one.", "The values with spin–orbit coupling rest on a further run, with no atom moved. All the others leave it out. In our tests on six compounds, our DFT code and VASP differed by 0.01 eV per atom on average in the coupling's effect on the formation energy.", "The hull is built from a list of measured and predicted phases of these elements, in the same method. Most of those were relaxed by a learned potential and then loosely by DFT, which in a few left the potential's cell as it was.", "In our tests the cohesive energies of 22 transition metals missed by 0.4 eV per atom on average, and a compound carries its elements' errors in proportion.", "The states at the Fermi level are averaged over about 0.1 eV.", "A label such as O1 counts that element's sites, in the structure's order.", "The formation energy is relative to hcp Re, rhombohedral Sb and O₂ molecules.", "Our list of phases has no other structure of this formula, so none was compared."], "values": {"formation_energy_eV_per_atom": -1.619, "energy_above_hull_meV_per_atom": 0, "cohesive_energy_eV_per_atom": 5.47, "band_gap_eV": 0.0, "states_at_fermi_level_per_eV_per_atom": 0.24, "unenhanced_sommerfeld_coefficient_mJ_per_K2_per_mol_of_atoms": 0.58, "density_g_per_cm3": 9.01, "volume_Å3_per_atom": 12.09, "magnetic_order": "none", "formation_energy_with_spin_orbit_eV_per_atom": -1.603, "band_gap_with_spin_orbit_eV": 0.0, "states_at_fermi_level_with_spin_orbit_per_eV_per_atom": 0.27, "dimensions_of_bonding": 3, "is_polar": false, "nearest_neighbours_Å": {"Re–O": 1.91, "Sb–O": 2.02}, "neighbours": {"Re": "6 O at 1.91 to 2.02 Å and 1 Re at 2.48 Å [ReO₆ octahedron, angles 82 to 104°]", "Sb": "6 O (2 at 2.02, 2 at 2.19 and 2 at 2.92 Å) [2 more O at 3.26 Å]", "O1": "2 Sb at 2.02 and 2.19 Å and 1 Re at 2.02 Å", "O2": "2 Re at 1.91 and 1.92 Å (138° apart) and 1 Sb at 2.92 Å", "O3": "3 Re (1 at 1.96, 1 at 1.99 and 1 at 2.02 Å)"}, "shortest_distances_of_other_pairs_Å": {"Sb–Sb": 3.36, "Re–Sb": 3.59}, "lowest_mixture_of_other_formulas": [{"formula": "ReO2", "space_group": "Pbcn", "share_of_atoms": 0.5, "formation_energy_eV_per_atom": -1.644, "structure_is_from": "the Materials Project"}, {"formula": "Sb2O3", "space_group": "Fd-3m", "share_of_atoms": 0.278, "formation_energy_eV_per_atom": -1.406, "structure_is_from": "the Materials Project"}, {"formula": "ReO3", "space_group": "Pm-3m", "share_of_atoms": 0.222, "formation_energy_eV_per_atom": -1.765, "structure_is_from": "the Materials Project"}], "energy_above_that_mixture_meV_per_atom": -14}, "structure": {"cell": {"a": 16.066, "b": 4.941, "c": 5.485, "beta": 91.81}, "sites": [["Re", "8f", 0.1816, 0.2331, 0.3905], ["Sb", "4e", 0, 0.696, 0.25], ["O", "8f", 0.0693, 0.4114, 0.4254], ["O", "8f", 0.141, 0.0292, 0.1133], ["O", "8f", 0.2152, 0.4763, 0.6721]], "relaxed_in": "r²SCAN", "before_relaxation": {"source": "a calculated one from the Materials Project", "space_group": "C2/c", "cell": {"a": 16.088, "b": 4.959, "c": 5.505, "beta": 91.7}, "sites": [["Re", "8f", 0.1813, 0.233, 0.3906], ["Sb", "4e", 0, 0.6955, 0.25], ["O", "8f", 0.0688, 0.4121, 0.4267], ["O", "8f", 0.14, 0.029, 0.1138], ["O", "8f", 0.2152, 0.4766, 0.6725]]}}, "notes_on_the_results": {"notes": ["Through its 6 O, Re shares edges with 1 Re and 1 Sb, and corners with 6 Re (Re–O–Re 137 to 147°) and 2 Sb. Through its 6 O, Sb shares edges with 2 Re and 2 Sb, and corners with 4 Re.", "The relaxed crystal is itself among the listed phases, one from the Materials Project, and the Materials Project or the COD lists a sample in its space group.", "No lower state came from starting with parallel or opposed spins.", "It has no gap, as the valence and conduction bands overlap, by at least 0.54 eV.", "With spin–orbit coupling it has no gap, as the valence and conduction bands overlap by at least 0.41 eV. Without it there is none, as they overlap by at least 0.54 eV. The two overlaps come from different k-points, so a change in them needn't all be the coupling's."]}, "run_times": {"relaxation_and_ground_state": ["Our DFT code, r²SCAN single point, 3 runs (18 atoms): from 11 s (100 k-points, light settings) to 18 s (48 k-points, spin-polarised) on 4 vCPUs (AMD EPYC), summing to 40 s.", "Our DFT code, r²SCAN single point, 9 runs: from 8 s to 26 s (both of those: 18 atoms, 100 k-points, spin-polarised, light settings) on 16 vCPUs, summing to 2.2 min.", "Our DFT code, r²SCAN relaxation (18 atoms, 192 k-points, 6 steps): 15 s on 16 vCPUs (AMD EPYC).", "Our DFT code, r²SCAN single point with band energies, 3 runs (18 atoms, 216 k-points): from 10 s (bands at 45 k-points) to 21 s (bands at 282 k-points) on 16 vCPUs (AMD EPYC), summing to 45 s.", "Our DFT code, r²SCAN single point with density of states (18 atoms, 100 k-points, 800-point k-mesh for the density of states): 13 s on 16 vCPUs (AMD EPYC).", "Our DFT code, r²SCAN+SOC single point with density of states (18 atoms, 100 k-points, 800-point k-mesh for the density of states): 46 s on 16 vCPUs (AMD EPYC).", "Our DFT code, r²SCAN+SOC single point with band energies (18 atoms, 100 k-points, bands at 12 k-points): 16 s on 16 vCPUs (AMD EPYC).", "Together these used 74 vCPU-minutes."]}}